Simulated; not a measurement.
{"formula": "Ca2SiB2O7", "space_group": "P-42_1m", "property": "point defect", "of": {"defect": "Be on B's site"}, "method": {"name": "r²SCAN supercell at one k-point, searched from several starting structures in PBEsol, corrected for its size, and set against HSE06's band edges", "program": "VASP 6.6.1, with our DFT code for the band edges and the permittivity, and pydefect 0.10.1 for the correction", "known_error": "Twenty-four acceptors' levels were 0.26 eV from measured ones on average, and mostly too deep; formation energies were 0.5 eV off for Schottky and Frenkel pairs, nearly all in halides, and a like calculation of neutral oxygen vacancies was 0.8 eV off."}, "notes": ["Charges from +1 to −1 were calculated, in a supercell of 96 atoms whose images lie 10.0 Å apart. There, at one mean-value k-point, away from Γ, VASP relaxed ten defect structures with PBEsol, and then, with r²SCAN, the best at each charge that the defect held. A relaxation stops, often at its first step in the second functional, once it is predicted to gain under 4 meV more in the first or 8 meV in the second, and that gain is counted. One that runs out of steps may have up to 50 meV left. The size correction (after Kumagai and Oba) uses a static permittivity of 7.6 to 9.4 by axis.", "Each charge's spin was chosen at a k-point that splits degenerate levels, and in PBEsol unless another came close there, so a higher one may be the true one. Only the nearest neighbours are listed, so longer bonds may be left out. HSE06 often makes so wide a gap too narrow, by a few tenths of an eV or, in the widest, by over 2 eV, so levels may lie further from one edge or both than is given, and one just inside the true gap may be missed. The edges' error also passes into the formation energies of charged states, and of those with a shallow or localised carrier.", "The remaining notes are on the crystal's structure and ground state.", "The gap in r²SCAN is typically 20 to 30% too narrow, by our tests."], "caution": "Some of these results are doubtful; see the notes after them.", "values": {"host_band_gap_eV": 7.72, "stable_charges": [0, -1], "further_charges_may_be_stable": true, "transition_levels": [{"charges": "0/-1", "above_valence_band_eV": 1.52, "below_conduction_band_eV": 6.2}], "formation_energy_with_fermi_level_at_valence_band_top_eV": {"0": 1.75, "-1": 3.27}, "formation_energy_with_fermi_level_in_mid_gap_eV": -0.59, "growth_for_these_energies": {"favours_the_defect": "most", "chemical_potentials_from_elements_at_0_K_eV": {"Be": -4.95, "B": -5.09}, "in_equilibrium_with": ["O₂ gas at 1000 K and 1 bar", "solid CaB₂O₄ from the Materials Project", "solid Ca₂B₂O₅ from the Materials Project", "solid Ca₂BeSi₂O₇ from the Materials Project"]}, "unpaired_electrons": {"0": 1, "-1": 0}, "capture_of_a_carrier": {"charge_before": 0, "captures": "electron", "zero_phonon_line_eV": 6.2, "relaxation_energy_eV": 1.27, "mean_phonon_energy_meV": 73, "huang_rhys_factor": 17.3, "classical_barrier_to_nonradiative_capture_eV": 4.8, "emission_peak_if_radiative_eV": 4.93, "emission_width_at_300_K_eV": 0.76}}, "structure": {"cell": {"a": 7.103, "c": 4.806}, "sites": [["Ca", "4e", 0.1604, 0.6604, 0.4895], ["Si", "2a", 0, 0, 0], ["B", "4e", 0.3671, 0.8671, 0.0381], ["O", "2c", 0, 0.5, 0.8413], ["O", "4e", 0.3559, 0.8559, 0.7513], ["O", "8f", 0.0788, 0.1763, 0.813]], "relaxed_in": "r²SCAN", "starting_structure": "a measured one from the Crystallography Open Database"}, "ground_state": {"method": "r²SCAN", "program": "our DFT code", "energy_above_hull_meV_per_atom": 0, "magnetic_order": "none"}, "notes_on_the_results": {"notes": ["Aligned by the mean electrostatic potential, HSE06's valence-band top lies 0.83 eV below r²SCAN's, and its conduction-band bottom 0.28 eV above r²SCAN's, whose gap is 6.62 eV with the supercell's settings. Unless it is said below, a deep level stays put while those edges move, so its depth changes by that edge's shift.", "At a charge of −1, it has 4 O at 1.53 to 1.72 Å, where B had 4 O at 1.38 to 1.58 Å. At a charge of 0, with one unpaired electron and 66% of the atoms' spin on one O, it has 4 O at 1.54 to 1.66 Å, where B had 4 O at 1.38 to 1.58 Å. At a charge of +1, with two unpaired electrons and 32% of the atoms' spin on one O, it has 4 O at 1.54 to 1.66 Å, where B had 4 O at 1.38 to 1.58 Å.", "At a charge of 0 the defect can capture an electron from the conduction-band bottom, which frees 6.20 eV. The atoms then move, by 1.8 amu^½ Å in mass-weighted distance, and give 1.27 eV to phonons, so the emission peaks at 4.93 eV. Of that relaxation, 0.41 eV is the correction for the cell's size, mostly for the ions' polarisation beyond it. The motion and its forces are only those within the cell. By the forces that set off that motion, the phonons' mean energy is 73 meV, and so the Huang–Rhys factor is 17. That makes the band 0.72 eV wide at half its height in the cold, and 0.76 eV at 300 K. The two states' parabolas cross 4.8 eV up, which is the classical barrier to capture without light. Any error in HSE06's gap passes into these energies. Stiff modes rule the phonons' mean energy, so the Huang–Rhys factor is a lower bound. In our tests in GaN, this method's emission peaks were 0.15 to 0.9 eV too low.", "At a charge of +1, but for the move of the valence-band top to HSE06's, holes are bound hardly more deeply than in the perfect crystal, if at all, and may lie on the host. So that charge isn't counted. Whether a charge more positive than 0 is stable isn't known, since that turns on an energy that this method can't give.", "These numbers aren't settled, and are only for information. With the Fermi level at the valence-band top, the formation energy came out at 1.07 eV at a charge of +1. Counted from the valence-band top, the runs put the level (+1/0) at 0.68 eV.", "O₂ is taken as no richer than at 1000 K and 1 bar, and all else is at 0 K. With the Fermi level less than 4.45 eV below the conduction-band bottom its energy is below zero, so it would form until it had pushed the Fermi level back."]}, "run_times": {"this_property": ["Our DFT code, r²SCAN single point (24 atoms, 48 k-points): 16 s on 4 vCPUs (Intel Xeon).", "Our DFT code, HSE06 single point with band energies (24 atoms, 36 k-points, bands at 1 k-point): 24 s on 16 vCPUs (AMD EPYC).", "Our DFT code, r²SCAN single point with band energies (24 atoms, 108 k-points, bands at 4 k-points): 21 s on 4 vCPUs (Intel Xeon).", "Our DFT code, r²SCAN DFPT Γ-point phonons, permittivity and Born charges with their ground state (24 atoms, 48 k-points, further k-points of its own for the field's response): 52 s on 16 vCPUs (AMD EPYC).", "pydefect, finite-size charge corrections, 12 runs: 1 to 2 s each on 4 vCPUs (AMD EPYC), summing to 14 s.", "Its runs, timed or not, include those on the perfect crystal, and any on an element, but not those behind its hull of competing phases."]}}